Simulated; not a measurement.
{"formula": "Hg3AsS4Br", "space_group": "P6_3mc", "property": "relaxed structure and ground state", "method": {"name": "OFR2", "program": "VASP 6.6.1", "in_general": "The crystal is relaxed with density functional theory in VASP, a plane-wave PAW code, using OFR2, a meta-GGA functional that takes the density's Laplacian in place of the orbitals' kinetic energy, with spin. DFT starts from a learned potential's guess (PET-MAD or PET-OMat) where that lies near the starting structure, and from the starting structure too where the guess goes far. A few collinear magnetic orders are tried wherever a moment survives, and the relaxation keeps the starting symmetry unless such an order lowers it. All this is at 0 K, for perfectly ordered crystals, without zero-point energy, spin–orbit coupling, a Hubbard U or long-range dispersion forces. VASP gives the energies, forces and stresses, and our own optimiser moves the atoms and the cell, with the stress corrected for the finite cutoff. In our tests 14 of 17 magnets with up to four atoms gave a result, for 4 to 38 core-hours each, and most larger ones hadn't after three hours on 16 CPUs. Its stress missed its energy's slope by enough to move the volumes of elemental H, Mn and Fe by 4 to 5%, and its forces on Zr were noisy by up to 0.08 eV/Å. Two elements that it doesn't take here converged in it to energies that seem too low by over 0.1 eV per atom, and a compound could do the same.", "caveats": ["In our tests this functional took one or more elements, which it isn't run on, to energies that seem too low by over 0.1 eV per atom. A compound could do the same."]}, "values": {"volume_Å3_per_atom": 25.1, "density_g_per_cm3": 6.5, "formation_energy_eV_per_atom": -0.257, "band_gap_eV": 1.56, "least_direct_gap_eV": 1.79, "magnetic_order": "none"}, "structure": {"cell": {"a": 7.456, "c": 9.384}, "sites": [["Hg", "6c", 0.496, 0.504, 0], ["As", "2a", 0, 0, 0.0139], ["S", "2b", "1/3", "2/3", 0.1376], ["S", "6c", 0.1494, 0.8506, 0.383], ["Br", "2b", "1/3", "2/3", 0.7185]], "relaxed_in": "OFR2", "starting_structure": "a measured one from the Crystallography Open Database", "before_relaxation": {"space_group": "P6_3mc", "cell": {"a": 7.43, "c": 9.364}, "sites": [["Hg", "6c", 0.4954, 0.5046, 0], ["As", "2a", 0, 0, 0.018], ["S", "2b", "1/3", "2/3", 0.137], ["S", "6c", 0.1488, 0.8512, 0.3852], ["Br", "2b", "1/3", "2/3", 0.7216]]}}, "measured": ["Measured at an unlisted temperature: a = 7.430 Å and c = 9.364 Å (Inorganic Chemistry, 2000; COD 4321634). The relaxed volume is 0.9% larger. In the measured cell, the relaxed fractional coordinates put every atom within 0.03 Å of its measured place."], "notes_on_the_results": {"notes": ["Relaxed Hg₃AsS₄Br: space group P6_3mc, 18 atoms in the primitive cell, 25.10 Å³ per atom, 6.50 g/cm³", "Neighbours: Hg has 3 S (1 at 2.47 and 2 at 2.54 Å) and 2 Br at 3.01 and 3.38 Å. As has 3 S at 2.29 Å [AsS₃ trigonal pyramid]. S1 has 3 Hg at 2.47 Å. S2 has 1 As at 2.29 Å and 2 Hg at 2.54 Å. Br has 6 Hg (3 at 3.01 and 3 at 3.38 Å). The shortest Hg–Hg distance is 3.64 Å and Hg–As 3.73 Å.", "Formation energy: −0.257 eV per atom, from solid Hg (space group R-3m), grey As (space group R-3m), orthorhombic S₈ (space group Fddd) and solid Br₂ (space group Cmce).", "Magnetism: no moments survive from a start with parallel spins.", "Band gap (OFR2): 1.56 eV, indirect, from a point near k = (0.22, 0.21, 0) to a point near k = (0, 0, 0.25). The least direct gap is 1.79 eV, at Γ. Here k is in the reciprocal axes of the conventional cell."]}, "run_times": {"this_calculation": ["The learned potential PET-MAD, first guess at the structure, which DFT may not use (18 atoms): 10 s on 4 vCPUs (AMD EPYC).", "VASP, OFR2 single point (18 atoms, 18 k-points, spin-polarised, light settings): 9.9 min on 4 vCPUs (AMD EPYC).", "The learned potential PET-OMat, finite-difference Hessian to precondition DFT's relaxation, 2 runs (18 atoms): 10 to 11 s each on 4 vCPUs (AMD EPYC).", "VASP, OFR2 relaxation, 2 runs (18 atoms): 13 min (4×4×4 k-mesh, 3 steps) and 38 min (18 k-points, 7 steps) on 16 vCPUs.", "VASP, OFR2 single point with band energies (18 atoms, 3×3×3 k-mesh, bands at 72 k-points): 11 min on 16 vCPUs (Intel Xeon).", "Together these used 17 vCPU-hours."]}}